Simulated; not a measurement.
{"formula": "LaAg(SO4)2", "space_group": "P-3m1", "property": "band gap under pressure", "method": {"name": "r²SCAN, from cells of slightly less and more volume with the shape and atoms relaxed, at 0 K", "program": "dft", "known_error": "In our tests of r²SCAN on nine mostly stiff crystals without moments, the gap's dE/d ln V was on average 1.0 eV from the measured one and its dE/dP 7 meV per GPa, though a soft crystal's error per GPa can be many times that."}, "notes": ["The remaining notes are on the crystal's structure and ground state.", "r²SCAN puts Cu's and Ag's filled d levels too high, so such a compound's gap is typically 0.8 to 1.5 eV too narrow, and can close."], "caution": "Some of these results are doubtful; see the notes after them.", "structure": {"cell": {"a": 5.2, "c": 7.7}, "sites": [["Ag", "1a", 0, 0, 0], ["La", "1b", 0, 0, 0.5], ["S", "2d", "1/3", "2/3", 0.3055], ["O", "2d", "1/3", "2/3", 0.4998], ["O", "6i", 0.1777, 0.8223, 0.2456]], "relaxed_in": "r²SCAN", "starting_structure": "a calculated one from the Alexandria database"}, "values": {"gap_slope_with_pressure_meV_per_GPa": null, "gap_slope_with_log_volume_eV": null, "least_direct_gap_slope_with_log_volume_eV": null, "hydrostatic_bulk_modulus_GPa": 63.3}, "ground_state": {"method": "r²SCAN", "program": "dft", "energy_above_hull_meV_per_atom": 45, "band_gap_eV": 3.95, "magnetic_order": "none"}, "notes_on_the_results": {"notes": ["With 2% less and more volume (steps of 0.02 in ln V), and the shape and atoms relaxed, the pressure changes by +1.35 and −1.18 GPa, which is a bulk modulus of 63.3 GPa. Each 1% of volume changes a by 0.31% and c by 0.37%.", "The r²SCAN gap changes by −30 meV when squeezed and by +41 meV when stretched. Those make no single slope. The squeezed side alone gives a dE/d ln V of 1.50 eV and the stretched side 2.04, and neither counts as a result.", "The least direct gap changes by −29 meV when squeezed and by +40 meV when stretched. Those make no single slope. The squeezed side alone gives a dE/d ln V of 1.47 eV and the stretched side 2.01, and neither counts as a result.", "The remaining notes are on the crystal's structure and ground state.", "The crystal lies 45 meV per atom above another structure of this formula, one built by analogy with a form of NaLaS₂O₈, in space group P-1."]}, "run_times": {"this_property": ["r²SCAN relaxation in a fixed cell, 5 runs (12 atoms, 240 k-points): from 4 s (1 step) to 12 s (5 steps) on 16 vCPUs, summing to 35 s.", "r²SCAN single point with band energies, 3 runs (12 atoms, 75 k-points, bands at 25 k-points): 8 to 9 s each on 4 vCPUs (Intel Xeon), summing to 26 s.", "Together these used 11 vCPU-minutes."]}}